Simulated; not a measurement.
{"material": "I4₁md NbAs(001) on R-3m Y₂C(10-14)", "family": "joints between two conductors", "design": {"substrate": "Y2C", "film": "NbAs", "fit": 1}, "method": "One abrupt interface between two stoichiometric slabs in vacuum, at 0 K, with the film strained to the substrate. Indices are on the axes of each space group's standard setting. Each crystal was relaxed beforehand in r²SCAN+rVV10 in VASP. The learned potential PET-MAD ranked its faces and endings, and with D3 chose the arrangement, and but for magnetic metals and some other magnets set the film's thinning and inner displacements and each slab's far face, which DFT holds as they are. On earlier builds of our DFT code (PAW, 480 eV, dipole correction), r²SCAN+rVV10 first relaxed up to 6 Å on each side of the interface, and the same atoms of each slab alone, for up to three pairs of endings. The reported pair is the one that then had the highest work of separation less the cost of its two cuts, which is the potential's less what the bare slabs gain in DFT. The (001) of NbAs is cut with its metal outermost. Wherever its bare slab's outer plane isn't yet wholly of As, the method starts that slab again with its outer bilayer slid and turned over, so that each Nb lies over an atom of As in the next bilayer, and each As over one of Nb. The film is then joined to the substrate again. PET-MAD, with D3, tries 48 placings of the two relaxed slabs as rigid bodies, and r²SCAN+rVV10 relaxes the best. That cell ends 0.95 J/m² below the first, so it's reported, and its positions from the learned potential are that placing's. In the reported joined cell, NbAs's outer plane is wholly of As. The other bare slab is the search's own, and may not be its lowest.", "check_against_measurements": {"summary": "The works were compared with published values for 30 pairs. The 6 pairs of solid elements, whose values rest on estimated surface energies, were 0.27 J/m² off (root mean square), but the 24 of a metal on a carbide, nitride or boride, mostly measured as liquid drops and then raised by 28% (the median by which the solid metals' calculated surface energies exceed their liquids' measured surface tensions), were 1.3 J/m² too high on average, and their differences hardly beat predicting none (1.15 against 1.26 J/m²). The work functions of 41 faces, nearly all of elements, were 0.31 eV off, and 0.11 eV too low on average. Works between other compounds, and the distance, are unchecked. About a fifth of the library was added after this comparison: most of its magnets, ordered alloys and semimetals, every crystal of over 24 atoms, and those with Pr, Nd or a noble gas.", "properties": {"work of separation": {"bar": "missed, with an error in a change of 1.18 J/m², against a bar of 0.45 and 1.44 for predicting no change", "least_change_taken_as_resolved": "1.45 J/m²"}, "contact potential": {"bar": "missed, with an error in a change of 0.41 eV, against a bar of 0.30 and 0.82 for predicting no change", "least_change_taken_as_resolved": "0.45 eV"}}}, "warnings": ["Nothing tests how far the two crystals would react in time, or whether this interface could be grown. Other faces, endings or oxygen contents can give very different values."], "caution": "Some of these results are doubtful; see the notes after them.", "substrate": {"formula": "Y2C", "space_group": "R-3m", "lattice_lengths_A": [3.61, 3.61, 18.305], "face": "(10-14)", "cells_in_the_ending": 1, "outer_planes_before_relaxing": "Y₂C, Y₂C at 2.7 Å", "on_the_relaxed_bare_face": "each element's outermost atom lies at a depth of 0.0 Å for Y and 0.2 Å for C", "bare_work_function_eV": 2.87}, "film": {"formula": "NbAs", "space_group": "I4_1md", "lattice_lengths_A": [3.454, 3.454, 11.718], "face": "(001)", "cells_in_the_ending": 1, "outer_planes_before_relaxing": "Nb, As at 1.0 Å, Nb at 2.9 Å", "on_the_relaxed_bare_face": "each element's outermost atom lies at a depth of 0.0 Å for As and 1.0 Å for Nb", "note": "The lattice lengths are the unstrained crystal's, and the bare levels the strained film's.", "bare_work_function_eV": 4.46}, "fit": "9 cells of NbAs(001) on 4 of Y₂C(10-14), with [100] along [4-40-1], in 106.7 Å² and 132 atoms; the film is strained by +0.9% and −1.4% in the plane and +0.4% along its normal", "values": {"work_of_separation_J_per_m2": 1.61, "shortest_distance_across_A": 2.13, "contact_potential_eV": 1.59}, "standard_errors": {}, "definitions": {"work_of_separation_J_per_m2": "The energy to part the interface into two relaxed slabs, with the film still strained.", "shortest_distance_across_A": "The shortest distance between an atom of the substrate and one of the film.", "contact_potential_eV": "The film's work function less the substrate's, on the bare faces that join."}, "search": ["the learned potential PET-MAD, with D3's dispersion, relaxed 32 placings, and has a work of separation of 2.88 J/m² for the first joined cell, against its own bare slabs", "Y₂C ends, before relaxing and in one cell of its face, in Y₂C, Y₂C at 2.7 Å", "NbAs ends, before relaxing and in one cell of its face, in Nb, As at 1.0 Å, Nb at 2.9 Å"], "other_endings": [], "bonding": "shortest distance across 2.13 Å (As–C, the film's atom first); contacts within 1.17 times their covalent radii and 0.7 Å of both atoms' shortest: As–C 0.9 per nm² at 2.13 Å, As–Y 11.2 per nm² at 2.75–3.05 Å, Nb–Y 3.7 per nm² at 3.38–3.61 Å", "structure": {"cell_A": [[7.22, 7.39, 0.0], [-7.22, 7.39, 0.0], [0.0, 0.0, 35.84]], "symbols": "Y C Y Y C Y Y C Y Y C Y Y C Y Y C Y Y C Y Y C Y Y C Y Y C Y Y C Y Y C Y Y C Y Y C Y Y C Y Y C Y Y C Y Y C Y Y C Y Y C Y As Nb As Nb As Nb As Nb As Nb As Nb As Nb As Nb As Nb As Nb As Nb As Nb As Nb As Nb As Nb As Nb As Nb As Nb As Nb As Nb As Nb As Nb As Nb As Nb As Nb As Nb As Nb As Nb As Nb As Nb As Nb As Nb As Nb As Nb As Nb As Nb", "substrate_atoms": 60, "positions_from_the_learned_potential_A": [[5.41, 6.11, 6.67], [-0.0, 7.67, 6.92], [-1.8, 9.38, 6.9], [-3.61, 7.81, 9.31], [-1.81, 9.51, 9.33], [-0.0, 11.21, 9.42], [-1.81, 9.55, 11.81], [0.0, 11.25, 11.91], [5.42, 5.56, 12.01], [3.61, 3.92, 14.4], [5.42, 5.65, 14.5], [0.0, 14.75, 14.5], [5.42, 5.8, 16.92], [-3.61, 7.51, 16.88], [-1.8, 9.08, 17.09], [1.8, 6.11, 6.67], [-3.61, 7.67, 6.92], [1.81, 1.99, 6.9], [-0.0, 0.42, 9.31], [1.8, 2.12, 9.33], [3.61, 3.82, 9.42], [1.81, 2.16, 11.81], [3.61, 3.86, 11.91], [1.81, 5.56, 12.01], [0.0, 3.92, 14.4], [1.81, 5.65, 14.5], [3.61, 7.36, 14.5], [1.81, 5.8, 16.92], [0.0, 0.12, 16.88], [-5.41, 9.08, 17.09], [-5.42, 6.11, 6.67], [3.61, 7.67, 6.92], [1.81, 9.38, 6.9], [-0.0, 7.81, 9.31], [1.8, 9.51, 9.33], [-3.61, 3.82, 9.42], [1.81, 9.55, 11.81], [-3.61, 3.86, 11.91], [-5.42, 5.56, 12.01], [0.0, 11.31, 14.4], [-5.41, 5.65, 14.5], [-3.61, 7.36, 14.5], [-5.41, 5.8, 16.92], [0.0, 7.51, 16.88], [1.81, 9.08, 17.09], [-1.81, 6.11, 6.67], [-0.0, 0.28, 6.92], [-1.8, 1.99, 6.9], [3.61, 7.81, 9.31], [-1.81, 2.12, 9.33], [-0.0, 3.82, 9.42], [-1.81, 2.16, 11.81], [0.0, 3.86, 11.91], [-1.81, 5.56, 12.01], [-3.61, 3.92, 14.4], [-1.8, 5.65, 14.5], [0.0, 7.36, 14.5], [-1.8, 5.8, 16.92], [3.61, 7.51, 16.88], [5.42, 9.08, 17.09], [-4.86, 5.03, 29.17], [-2.45, 5.03, 28.23], [-3.66, 3.8, 26.24], [-3.66, 6.27, 25.26], [-2.46, 5.04, 23.32], [-4.86, 5.04, 22.35], [-0.05, 0.11, 19.55], [-0.05, 2.57, 20.56], [-0.04, 9.95, 29.17], [2.36, 9.95, 28.23], [1.15, 8.73, 26.24], [1.15, 11.19, 25.26], [2.36, 9.96, 23.32], [-0.05, 9.96, 22.35], [-0.05, 5.03, 19.55], [-0.05, 7.5, 20.56], [-2.45, 7.49, 29.17], [-0.05, 7.49, 28.23], [-1.25, 6.27, 26.24], [-1.25, 8.73, 25.26], [-0.05, 7.5, 23.32], [-2.46, 7.5, 22.35], [-0.05, 9.96, 19.55], [-2.45, 9.96, 20.56], [-0.04, 0.1, 29.17], [-4.86, 7.49, 28.23], [-6.07, 6.27, 26.24], [1.15, 1.34, 25.26], [-4.86, 7.5, 23.32], [-0.05, 0.11, 22.35], [2.36, 7.5, 19.55], [-4.86, 7.5, 20.56], [4.77, 5.03, 29.17], [-0.05, 12.42, 28.23], [-1.25, 11.19, 26.24], [5.97, 6.27, 25.26], [-0.05, 12.42, 23.32], [4.77, 5.04, 22.35], [-2.46, 7.5, 19.55], [-2.45, 5.03, 20.56], [2.36, 2.57, 29.17], [-2.45, 9.95, 28.23], [-3.66, 8.73, 26.24], [3.56, 3.8, 25.26], [-2.46, 9.96, 23.32], [2.36, 2.57, 22.35], [-2.46, 2.57, 19.55], [2.36, 9.96, 20.56], [-2.45, 2.57, 29.17], [-0.05, 2.56, 28.23], [-1.25, 1.34, 26.24], [-1.25, 3.8, 25.26], [-0.05, 2.57, 23.32], [-2.46, 2.57, 22.35], [2.36, 2.57, 19.55], [2.36, 5.04, 20.56], [2.36, 7.49, 29.17], [4.77, 7.49, 28.23], [3.56, 6.27, 26.24], [3.56, 8.73, 25.26], [4.77, 7.5, 23.32], [2.36, 7.5, 22.35], [-4.86, 5.03, 19.55], [4.77, 7.5, 20.56], [-0.04, 5.03, 29.17], [2.36, 5.03, 28.23], [1.15, 3.8, 26.24], [1.15, 6.27, 25.26], [2.36, 5.04, 23.32], [-0.05, 5.04, 22.35], [4.77, 5.03, 19.55], [-0.05, 12.42, 20.56]], "relaxed_positions_A": [[5.41, 6.11, 6.67], [-0.0, 7.67, 6.92], [-1.8, 9.38, 6.9], [-3.61, 7.81, 9.31], [-1.81, 9.51, 9.33], [-0.0, 11.21, 9.42], [-1.81, 9.55, 11.81], [0.0, 11.25, 11.91], [5.42, 5.56, 12.01], [3.6, 3.96, 14.4], [5.42, 5.63, 14.44], [-0.01, 14.72, 14.52], [5.42, 5.79, 16.96], [-3.72, 7.51, 16.85], [-1.86, 9.09, 17.39], [1.8, 6.11, 6.67], [-3.61, 7.67, 6.92], [1.81, 1.99, 6.9], [0.0, 0.42, 9.31], [1.8, 2.12, 9.33], [3.61, 3.82, 9.42], [1.81, 2.16, 11.81], [3.61, 3.86, 11.91], [1.81, 5.56, 12.01], [-0.0, 3.99, 14.41], [1.8, 5.66, 14.48], [3.58, 7.35, 14.54], [1.81, 5.84, 17.18], [-0.01, 0.06, 16.87], [-5.46, 9.1, 17.06], [-5.42, 6.11, 6.67], [3.61, 7.67, 6.92], [1.81, 9.38, 6.9], [0.0, 7.81, 9.31], [1.8, 9.51, 9.33], [-3.61, 3.82, 9.42], [1.81, 9.55, 11.81], [-3.61, 3.86, 11.91], [-5.42, 5.56, 12.01], [-0.0, 11.32, 14.39], [-5.43, 5.63, 14.44], [-3.58, 7.35, 14.53], [-5.44, 5.8, 16.96], [-0.01, 7.48, 17.0], [1.84, 9.1, 17.41], [-1.81, 6.11, 6.67], [-0.0, 0.28, 6.92], [-1.8, 1.99, 6.9], [3.61, 7.81, 9.31], [-1.81, 2.12, 9.33], [-0.0, 3.82, 9.42], [-1.81, 2.16, 11.81], [0.0, 3.86, 11.91], [-1.81, 5.56, 12.01], [-3.6, 3.96, 14.4], [-1.81, 5.66, 14.47], [-0.0, 7.36, 14.65], [-1.82, 5.85, 17.18], [3.7, 7.5, 16.86], [5.44, 9.1, 17.08], [-4.85, 4.91, 29.15], [-2.44, 4.91, 28.22], [-3.65, 3.69, 26.22], [-3.65, 6.15, 25.24], [-2.45, 4.91, 23.31], [-4.85, 4.92, 22.33], [-0.02, 0.02, 19.0], [-0.03, 2.36, 20.48], [-0.03, 9.84, 29.15], [2.37, 9.84, 28.22], [1.17, 8.61, 26.22], [1.17, 11.08, 25.24], [2.38, 9.86, 23.33], [-0.04, 9.82, 22.35], [-0.03, 4.79, 19.38], [-0.03, 7.36, 20.49], [-2.44, 7.37, 29.15], [-0.04, 7.37, 28.22], [-1.24, 6.15, 26.22], [-1.24, 8.61, 25.24], [-0.03, 7.38, 23.31], [-2.43, 7.38, 22.38], [-0.03, 9.92, 19.52], [-2.4, 9.82, 20.66], [-0.03, -0.02, 29.15], [-4.85, 7.37, 28.22], [-6.05, 6.15, 26.22], [1.17, 1.22, 25.24], [-4.85, 7.38, 23.28], [-0.04, -0.0, 22.29], [2.42, 7.37, 19.65], [-4.95, 7.37, 20.49], [4.78, 4.91, 29.15], [-0.04, 12.3, 28.22], [-1.24, 11.08, 26.22], [5.98, 6.15, 25.24], [-0.04, 12.31, 23.26], [4.79, 4.93, 22.33], [-2.49, 7.37, 19.64], [-2.4, 4.92, 20.62], [2.37, 2.45, 29.15], [-2.44, 9.84, 28.22], [-3.65, 8.61, 26.22], [3.57, 3.69, 25.24], [-2.45, 9.85, 23.32], [2.36, 2.44, 22.35], [-2.54, 2.52, 19.6], [2.33, 9.83, 20.67], [-2.44, 2.45, 29.15], [-0.04, 2.45, 28.22], [-1.24, 1.22, 26.22], [-1.24, 3.69, 25.24], [-0.03, 2.47, 23.27], [-2.44, 2.45, 22.35], [2.47, 2.51, 19.6], [2.33, 4.92, 20.61], [2.37, 7.37, 29.15], [4.78, 7.37, 28.22], [3.57, 6.15, 26.22], [3.57, 8.61, 25.24], [4.78, 7.38, 23.28], [2.36, 7.38, 22.38], [-4.76, 4.81, 19.52], [4.88, 7.36, 20.48], [-0.03, 4.91, 29.15], [2.37, 4.91, 28.22], [1.17, 3.69, 26.22], [1.17, 6.15, 25.24], [2.38, 4.92, 23.31], [-0.04, 4.94, 22.32], [4.7, 4.82, 19.52], [-0.04, 12.41, 20.42]], "largest_force_eV_per_A": 0.078}, "notes_on_the_results": {"warnings": ["The joined cell has rearranged, moving an atom of As in NbAs by 2.2 Å, and another search could end elsewhere.", "Alone, the slab of NbAs has rearranged, moving an atom of Nb by 2.1 Å, much as in the joined cell. Its bare levels are that slab's, and the work is measured against it.", "The new slab is one more start, and not a search of the face's reconstructions, and the second joined cell is one more placing. A lower joined cell would have a higher work, and could have another line-up and dipole. The comparison with measurements had each search's own bare slabs and joined cell, so it doesn't test a work that is found this way."]}, "run_times": ["structure search with the learned potential PET-MAD and D3 (132 atoms): 141 s on 16 vCPUs (AMD EPYC).", "r²SCAN+rVV10 relaxation of a slab in our DFT code, 3 runs (60 to 132 atoms): 38 to 255 s each on 16 vCPUs (AMD EPYC, Intel Xeon).", "r²SCAN+rVV10 single point of a slab in our DFT code, 3 runs (60 to 132 atoms): 46 to 402 s each on 16 vCPUs (Intel Xeon).", "r²SCAN+rVV10 single point of a slab in our DFT code, 2 runs (132 atoms): 201 to 388 s each on 16 vCPUs (AMD EPYC, Intel Xeon).", "r²SCAN+rVV10 single point of a slab in our DFT code, 3 runs (60 to 72 atoms): 39 to 199 s each on 8 vCPUs (AMD EPYC, Intel Xeon).", "r²SCAN+rVV10 relaxation of a slab in our DFT code (72 atoms): 179 s on 8 vCPUs (Intel Xeon).", "search of a film's placings with the learned potential PET-MAD and D3 (132 atoms): 57 s on 16 vCPUs (Intel Xeon).", "r²SCAN+rVV10 relaxation of a slab in our DFT code (132 atoms): 262 s on 16 vCPUs (AMD EPYC)."]}